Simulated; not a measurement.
{"formula": "Ce(AsO4)F", "space_group": "Pnma", "property": "electric field gradients and quadrupole couplings", "method": {"name": "r²SCAN", "program": "dft", "known_error": "In our tests on 74 crystals, 83 quadrupole couplings of various elements lay typically 10% from the measured ones, and within 25% four times in five, though small ones can be far off."}, "notes": ["The gradients are for atoms at rest. Vzz is the tensor's principal value of largest size. A coupling is the size of eQVzz/h, for the isotope's tabulated quadrupole moment Q (Stone, IAEA, INDC(NDS)-0833, 2021). A site's number counts its element's sites in the structure's order.", "Spin–orbit coupling is left out, which can move the gradients at and beside Ce. In our tests it moved some heavy elements' by next to nothing, and Bi's in Bi₂Se₃ by over half.", "The remaining notes are on the crystal's structure and ground state.", "The gap in r²SCAN is typically 20 to 30% too narrow, by our tests."], "caution": "Some of these results are doubtful; see the notes after them.", "structure": {"cell": {"a": 8.727, "b": 7.115, "c": 6.642}, "sites": [["Ce", "4c", 0.0462, 0.25, 0.1487], ["As", "4c", 0.3975, 0.25, 0.8238], ["O", "4c", 0.0213, 0.25, 0.4843], ["O", "4c", 0.2154, 0.25, 0.8995], ["O", "8d", 0.0703, 0.5679, 0.1639], ["F", "4c", 0.2923, 0.25, 0.2984]], "relaxed_in": "r²SCAN", "starting_structure": "a measured one from the Crystallography Open Database"}, "values": {"sites": {"Ce": {"Vzz_1e21_V_per_m2": -13.7, "asymmetry": 0.94}, "As": {"Vzz_1e21_V_per_m2": 4.45, "asymmetry": 0.24, "Vzz_axis": "along b", "isotope": "75As", "quadrupole_coupling_size_MHz": 33.5, "highest_NQR_line_MHz": 16.9}, "O1": {"Vzz_1e21_V_per_m2": 12.8, "asymmetry": 0.14, "isotope": "17O", "quadrupole_coupling_size_MHz": 7.93, "highest_NQR_line_MHz": 2.37}, "O2": {"Vzz_1e21_V_per_m2": 12.8, "asymmetry": 0.06, "isotope": "17O", "quadrupole_coupling_size_MHz": 7.95, "highest_NQR_line_MHz": 2.38}, "O3": {"Vzz_1e21_V_per_m2": 11.7, "asymmetry": 0.33, "isotope": "17O", "quadrupole_coupling_size_MHz": 7.27, "highest_NQR_line_MHz": 2.14}, "F": {"Vzz_1e21_V_per_m2": 6.0, "asymmetry": 0.52}}}, "ground_state": {"method": "r²SCAN", "program": "dft", "energy_above_hull_meV_per_atom": 0, "magnetic_order": "none"}, "notes_on_the_results": {"notes": ["By Löwdin's projections, As's p orbital along the axis of Vzz holds 0.65 electrons, and the two across it 0.65 each on average. These counts move charge from anions to cations, so they compare only between sites with like neighbours, and to about 0.03 electron. In our tests an imbalance of under 0.2 electron followed the gradient poorly.", "Where the asymmetry is near 1, Vzz's sign and axis say little."]}, "run_times": {"this_property": ["r²SCAN single point with electric field gradients (28 atoms, 96 k-points): 38 s on 16 vCPUs (AMD EPYC).", "r²SCAN single point (28 atoms, 96 k-points): 30 s on 16 vCPUs (AMD EPYC).", "Together these used 18 vCPU-minutes."]}}